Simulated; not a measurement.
{"formula": "Sr5InSi2", "space_group": "I4/mcm", "property": "Bader charges", "method": {"name": "r²SCAN, with Bader's analysis of the density", "program": "our DFT code", "known_error": "In our tests on over 100 crystals, our DFT code's and VASP's mean charges of an element differed by 0.01 e in the median, and by about 0.3 e at most, in perchlorates, where our DFT code's match a calculation with all the electrons."}, "notes": ["A Bader charge is not an oxidation state: in a salt it's usually smaller, and in an alloy it also counts how the atoms share the space.", "Our own script averages the atoms' charges, and gives any maximum of the density on a bond between two like atoms of a non-metal or metalloid to those atoms.", "Electrons between the atoms, as in an electride, count as an atom's unless the density has a maximum there."], "caution": "The crystal's structure or ground state is in some doubt; see the notes after the results.", "values": {"mean_charges_e": {"Sr": 1.25, "In": -2.5, "Si": -1.87}, "mean_basin_volumes_Å3": {"Sr": 24.3, "In": 73.5, "Si": 42.0}}, "structure": {"cell": {"a": 8.251, "c": 16.394}, "sites": [["Sr", "4c", 0, 0, 0], ["Sr", "16l", 0.1771, 0.6771, 0.1347], ["In", "4a", 0, 0, 0.25], ["Si", "8h", 0.3939, 0.8939, 0]], "relaxed_in": "r²SCAN", "starting_structure": "a calculated one from the Alexandria database"}, "ground_state": {"method": "r²SCAN", "program": "our DFT code", "energy_above_hull_meV_per_atom": 0, "magnetic_order": "antiferromagnetic", "kind_of_order_is_decided_in_this_method": false}, "notes_on_the_results": {"notes": ["The remaining notes are on the crystal's structure and ground state.", "The magnetic order is undecided, since the lowest states are too close to rank with confidence. DFT often gives a metal weak moments that the real one lacks, so this one's may not be real."]}, "run_times": {"this_property": ["Our DFT code, r²SCAN single point with Bader charges (32 atoms, 100 k-points, spin-polarised): 1.7 min on 16 vCPUs (AMD EPYC)."]}}